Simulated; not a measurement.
{"formula": "LiHgPO4", "space_group": "P-42_1m", "property": "electric field gradients and quadrupole couplings", "method": {"name": "r²SCAN", "program": "dft", "known_error": "These runs use's own PAW data, which differ from the ground state's."}, "notes": ["The gradients are for atoms at rest. Vzz is the tensor's principal value of largest size. A coupling is the size of eQVzz/h, for the isotope's tabulated quadrupole moment Q (Stone, IAEA, INDC(NDS)-0833, 2021). A site's number counts its element's sites in the structure's order.", "Spin–orbit coupling is left out, which can move the gradients at and beside Hg. In our tests it moved some heavy elements' by next to nothing, and Bi's in Bi₂Se₃ by over half.", "We haven't compared a gradient at Hg with measurement, so the known error doesn't cover it.", "The remaining notes are on the crystal's structure and ground state.", "The gap in r²SCAN is typically 20 to 30% too narrow, by our tests."], "caution": "Some of these results are doubtful; see the notes after them.", "structure": {"cell": {"a": 4.606, "c": 8.086}, "sites": [["Li", "2a", 0, 0, 0], ["Hg", "2c", 0, 0.5, 0.3363], ["P", "2c", 0, 0.5, 0.7621], ["O", "4e", 0.1836, 0.6836, 0.6396], ["O", "4e", 0.3072, 0.8072, 0.1287]], "relaxed_in": "r²SCAN", "starting_structure": "a measured one from the Crystallography Open Database"}, "values": {"sites": {"Li": {"Vzz_1e21_V_per_m2": 0.049, "asymmetry": 0.0, "isotope": "7Li", "quadrupole_coupling_size_MHz": 0.048, "highest_NQR_line_MHz": 0.024}, "Hg": {"Vzz_1e21_V_per_m2": -45.5, "asymmetry": 0.0, "Vzz_axis": "at right angles to c (towards a neighbouring O)", "isotope": "201Hg", "quadrupole_coupling_size_MHz": 426, "highest_NQR_line_MHz": 213}, "P": {"Vzz_1e21_V_per_m2": 1.69, "asymmetry": 0.93}, "O1": {"Vzz_1e21_V_per_m2": 11.3, "asymmetry": 0.69, "isotope": "17O", "quadrupole_coupling_size_MHz": 6.98, "highest_NQR_line_MHz": 1.94}, "O2": {"Vzz_1e21_V_per_m2": 7.74, "asymmetry": 0.05, "isotope": "17O", "quadrupole_coupling_size_MHz": 4.79, "highest_NQR_line_MHz": 1.44}}}, "ground_state": {"method": "r²SCAN", "program": "dft", "energy_above_hull_meV_per_atom": 0, "magnetic_order": "none"}, "notes_on_the_results": {"notes": ["Among the atoms of Hg, Vzz lies along 2 different directions.", "Where the asymmetry is near 1, Vzz's sign and axis say little."]}, "run_times": {"this_property": ["r²SCAN single point with electric field gradients (14 atoms, 216 k-points): 37 s on 4 vCPUs (Intel Xeon)."]}}